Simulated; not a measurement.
{"formula": "CaAu4Al4", "space_group": "P4_2/nmc", "property": "Bader charges", "method": {"name": "r²SCAN, with Bader's analysis of the density", "program": "our DFT code", "known_error": "In our tests on over 100 crystals, our DFT code's and VASP's mean charges of an element differed by 0.01 e in the median, and by about 0.3 e at most, in perchlorates, where our DFT code's match a calculation with all the electrons."}, "notes": ["A Bader charge is not an oxidation state: in a salt it's usually smaller, and in an alloy it also counts how the atoms share the space.", "Our own script averages the atoms' charges, and gives any maximum of the density on a bond between two like atoms of a non-metal or metalloid to those atoms.", "Electrons between the atoms, as in an electride, count as an atom's unless the density has a maximum there.", "The values leave out spin–orbit coupling."], "values": {"mean_charges_e": {"Ca": 1.48, "Au": -2.11, "Al": 1.74}, "mean_basin_volumes_Å3": {"Ca": 15.1, "Au": 31.0, "Al": 8.5}}, "structure": {"origin_choice": 2, "cell": {"a": 6.324, "c": 8.654}, "sites": [["Ca", "2a", 0.75, 0.25, 0.75], ["Au", "8g", 0.25, 0.0297, 0.5559], ["Al", "8g", 0.25, 0.0167, 0.8539]], "relaxed_in": "r²SCAN", "starting_structure": "a calculated one from the Alexandria database"}, "ground_state": {"method": "r²SCAN", "program": "our DFT code", "energy_above_hull_meV_per_atom": 73, "magnetic_order": "none"}, "run_times": {"this_property": ["Our DFT code, r²SCAN single point with Bader charges (18 atoms, 256 k-points): 61 s on 4 vCPUs (AMD EPYC)."]}}